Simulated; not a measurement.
{"formula": "CrMn2GeC", "space_group": "I4/mcm", "property": "surface energy and work function", "of": {"face": "(0 0 1)", "terminations": ["C, with 2 Mn at 0.11 Å beneath it as cut", "CrGe, with 2 Mn at 2.06 Å beneath it as cut"]}, "method": {"name": "r²SCAN on a slab", "program": "dft", "known_error": "In our r²SCAN tests on four faces of Fe and Ni, work functions were 0.25 to 1.0 eV too low, and Fe's mean surface energy matched measurement; other magnets' are untested."}, "notes": ["The slab was started in the crystal's magnetic order, and no other was tried at the face.", "The surface stress is rough: in our test on one face of a metal, it went from 0.8 to 1.9 N/m with the mesh and the thickness.", "The moments are sizes, for each element's outermost atoms, however deep those lie. Each is within a sphere whose radius is about 0.4 of its atom's shortest bond, so a change in that bond at the face changes the value by that alone.", "The cut breaks 28.2 Cr–Mn (2.90 Å), 14.1 Mn–Ge (2.51 Å) and 7.1 Cr–C (2.04 Å) bonds per nm², for the two new faces together.", "The slab's two sides differ, so its energy and stress are their means, and any pair of numbers is in the order of the terminations.", "The slab is bare and stoichiometric. A learned potential (PET-OMat) chose its cut and starting positions, from which r²SCAN relaxed it, with its middle held. A reconstruction may have been missed, and no other thickness was tried.", "The remaining notes are on the crystal's structure and ground state.", "r²SCAN puts the magnetic metals Cr, Fe and Co too low in energy beside many of their compounds, so one that has been made can seem unstable, most of all where that element is among its competing phases.", "r²SCAN can give a metal moments that are too large, or that the real one lacks, and can choose the wrong order."], "caution": "The crystal's structure or ground state is in some doubt; see the notes after the results.", "values": {"mean_surface_energy_J_per_m2": 1.61, "work_function_eV": [4.51, 4.43], "mean_tensile_surface_stress_averaged_over_directions_N_per_m": -0.1, "outer_atoms_move_out_from_slab_middle_A": [{"C": 0.11}, {"Cr": -0.04, "Ge": 0.06}], "moment_within_spheres_of_topmost_atoms_μB": [{"Mn": 2.57, "Cr": 2.44}, {"Mn": 2.58, "Cr": 2.69}], "their_moment_within_spheres_in_the_crystal_μB": [{"Mn": 2.32, "Cr": 2.39}, {"Mn": 2.32, "Cr": 2.39}]}, "structure": {"cell": {"a": 5.322, "c": 8.374}, "sites": [["Cr", "4a", 0, 0, 0.25], ["Mn", "8h", 0.1808, 0.6808, 0], ["Ge", "4b", 0, 0.5, 0.25], ["C", "4c", 0, 0, 0]], "relaxed_in": "r²SCAN", "starting_structure": "a calculated one, made by putting other elements into a structure from the Materials Project or the Crystallography Open Database and relaxing it with the learned potential PET-OMat", "slab": {"atoms": 40, "thickness_A": 16.7, "surface_cell": {"a": 5.32, "b": 5.32, "gamma": 90.0}}}, "ground_state": {"method": "r²SCAN", "program": "dft", "energy_above_hull_meV_per_atom": 60, "magnetic_order": "antiferromagnetic"}, "notes_on_the_results": {"notes": ["The remaining notes are on the crystal's structure and ground state.", "In its magnetic order, a distortion shifts atoms by up to 0.07 Å, which is averaged out in the structure that is given."]}, "run_times": {"this_property": ["The learned potential PET-OMat, first guess at the structure, which DFT may not use (20 atoms): 7 s on 4 vCPUs (AMD EPYC).", "The learned potential PET-OMat, screening and relaxations of candidate slabs, 4 runs: from 53 s (at most 96 atoms, 1 face) to 1.9 min (at most 96 atoms, 6 faces) on 16 vCPUs, summing to 5.5 min.", "r²SCAN relaxation in a fixed cell, 4 runs (spin-polarised, cell with vacuum): from 2.4 min (40 atoms, 49 k-points, 7 steps) to 33 min (60 atoms, 28 k-points, 25 steps) on 16 vCPUs (Intel Xeon), summing to 53 min.", "r²SCAN single point, 7 runs (spin-polarised): from 56 s (20 atoms, 968 k-points) to 8.7 min (60 atoms, 66 k-points, cell with vacuum) on 16 vCPUs (Intel Xeon), summing to 30 min.", "Together these used 23 vCPU-hours.", "These runs were for 4 cuts of its faces together."]}}